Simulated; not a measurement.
{"formula": "Ba2Sr5Ca3", "space_group": "C2/m", "property": "a calculation that gave no result", "of": {"calculation": "the analysis of the Fermi level", "settings": {"has_empty_d": true}}, "method": {"name": "the analysis of the Fermi level, for the crystal as relaxed in r²SCAN", "program": "dft"}, "caution": "The crystal's structure or ground state is in some doubt; see the notes after the results.", "structure": {"cell": {"a": 21.671, "b": 4.13, "c": 12.911, "beta": 107.04}, "sites": [["Ba", "4i", 0.3096, 0, 0.8987], ["Sr", "2a", 0, 0, 0], ["Sr", "4i", 0.0988, 0, 0.7776], ["Sr", "4i", 0.2992, 0, 0.4079], ["Ca", "2d", 0, 0.5, 0.5], ["Ca", "4i", 0.0986, 0, 0.3198]], "relaxed_in": "r²SCAN", "starting_structure": "a calculated one from the Alexandria database"}, "ground_state": {"method": "r²SCAN", "program": "dft", "energy_above_hull_meV_per_atom": 55, "magnetic_order": "antiferromagnetic"}, "notes_on_the_results": {"notes": ["The DFT code has no result, since this run didn't finish.", "The remaining notes are on the crystal's structure and ground state.", "Only some starts reach its moments, and DFT often gives such a metal moments that the real one lacks, so this one's may not be real."]}, "run_times": {"this_calculation": ["r²SCAN single point with density of states (20 atoms, 9×9×9 k-mesh, 16×16×16 k-mesh for the density of states, spin-polarised): 2.3 h on 32 vCPUs (Intel Xeon).", "r²SCAN single point with density of states, with its SCF unconverged, 2 runs (20 atoms, 9×9×9 k-mesh, 16×16×16 k-mesh for the density of states, spin-polarised): 87 min to 2.4 h each on 32 vCPUs (Intel Xeon).", "r²SCAN single point with density of states, out of memory (20 atoms, 9×9×9 k-mesh, 16×16×16 k-mesh for the density of states, spin-polarised): 4 s on 32 vCPUs (Intel Xeon).", "r²SCAN single point with density of states, out of memory (20 atoms, 13×13×13 k-mesh, 16×16×16 k-mesh for the density of states, spin-polarised): 20 s on 16 vCPUs (AMD EPYC).", "Together these used 196 vCPU-hours."]}}